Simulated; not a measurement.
{"formula": "SrTiO3", "space_group": "Pm-3m", "property": "relaxed structure and ground state", "method": {"name": "vdW-DF2", "program": "VASP 6.6.1", "in_general": "The crystal is relaxed with density functional theory in VASP, a plane-wave PAW code, using vdW-DF2, a nonlocal van der Waals functional, with spin. DFT starts from a learned potential's guess (PET-MAD or PET-OMat) where that lies near the starting structure, and from the starting structure too where the guess goes far. A few collinear magnetic orders are tried wherever a moment survives, and the relaxation keeps the starting symmetry unless such an order lowers it. All this is at 0 K, for perfectly ordered crystals, without zero-point energy, spin–orbit coupling or a Hubbard U. VASP gives the energies, forces and stresses, and our own optimiser moves the atoms and the cell, with the stress corrected for the finite cutoff."}, "values": {"volume_Å3_per_atom": 12.72, "density_g_per_cm3": 4.79, "formation_energy_eV_per_atom": -3.492, "band_gap_eV": 1.78, "least_direct_gap_eV": 2.15, "magnetic_order": "none"}, "structure": {"cell": {"a": 3.992}, "sites": [["Sr", "1a", 0, 0, 0], ["Ti", "1b", 0.5, 0.5, 0.5], ["O", "3c", 0, 0.5, 0.5]], "relaxed_in": "vdW-DF2", "starting_structure": "a measured one from the Crystallography Open Database", "before_relaxation": {"space_group": "Pm-3m", "cell": {"a": 3.905}, "sites": [["Sr", "1a", 0, 0, 0], ["Ti", "1b", 0.5, 0.5, 0.5], ["O", "3c", 0, 0.5, 0.5]]}}, "measured": ["Measured at an unlisted temperature: a = 3.905 Å (Longo et al., Physical Chemistry Chemical Physics, 2010; COD 7212245). The relaxed volume is 6.8% larger."], "notes_on_the_results": {"notes": ["Relaxed SrTiO₃: space group Pm-3m, 5 atoms in the primitive cell, 12.72 Å³ per atom, 4.79 g/cm³", "Neighbours: Sr has 12 O at 2.82 Å [SrO₁₂ cuboctahedron]. Ti has 6 O at 2.00 Å [TiO₆ octahedron]. O has 2 Ti at 2.00 Å (180° apart) and 4 Sr at 2.82 Å. The shortest Sr–Ti distance is 3.46 Å, Sr–Sr 3.99 Å and Ti–Ti 3.99 Å.", "Formation energy: −3.492 eV per atom, from fcc Sr (space group Fm-3m), hcp Ti (space group P6_3/mmc) and O₂ molecules.", "Magnetism: no moments survive from a start with parallel spins.", "Band gap (vdW-DF2): 1.78 eV, indirect, from R to Γ. The least direct gap is 2.15 eV, at Γ."]}, "run_times": {"this_calculation": ["VASP, vdW-DF2 single point, 2 runs (5 atoms): 21 s (5×5×5 k-mesh, spin-polarised, light settings) and 29 s (500 k-points) on 16 vCPUs.", "The learned potential PET-OMat, finite-difference Hessian to precondition DFT's relaxation (5 atoms): 8 s on 4 vCPUs (Intel Xeon).", "VASP, vdW-DF2 relaxation (5 atoms, 5×5×5 k-mesh, 3 steps): 30 s on 16 vCPUs (AMD EPYC).", "VASP, vdW-DF2 single point with band energies (5 atoms, 128 k-points, bands at 49 k-points): 35 s on 16 vCPUs (AMD EPYC).", "Together these used 31 vCPU-minutes."]}}